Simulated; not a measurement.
{"formula": "CoPt3", "space_group": "Pm-3m", "property": "the elastic constants, and the bulk, shear and Young's moduli", "method": {"name": "small strains, starting from the crystal as relaxed in r²SCAN", "program": "our DFT code", "run_in": "r²SCAN", "as_run": ["Our DFT code strained the relaxed crystal, in r²SCAN."], "in_general": "The cell is strained slightly along each independent direction, its atoms are relaxed, and the elastic constants are read from the stresses, in the ground state's own method and magnetic order. The moduli are Hill's means for a dense polycrystal at 0 K. They say how a perfect crystal gives at first, and nothing of when it yields or breaks. Our DFT code, VASP or ABINIT gives the forces and stresses, and our own scripts fit the constants to them. Outside our DFT code they also relax the atoms, and they correct VASP's stress for its cutoff."}, "notes": ["Our DFT code strained the relaxed crystal, in r²SCAN."], "structure": {"cell": {"a": 3.871}, "sites": [["Co", "1a", 0, 0, 0], ["Pt", "3c", 0, 0.5, 0.5]], "relaxed_in": "r²SCAN", "starting_structure": "a measured one from the Crystallography Open Database"}, "values": {"bulk_modulus_in_GPa": 244, "shear_modulus_in_GPa": 96, "Young's_modulus_in_GPa": 255}, "notes_on_the_results": {"notes": ["Elastic constants in GPa (atoms relaxed under strains of about 2%): C₁₁ = 339, C₁₂ = 196, C₄₄ = 118.", "A polycrystal, by Hill's mean: bulk modulus 244 GPa, shear modulus 96.4 GPa, Young's modulus 255 GPa, Poisson's ratio 0.33."]}, "run_times": {"this_calculation": ["Our DFT code, r²SCAN relaxation in a fixed cell for the elastic constants, 3 runs (4 atoms, 19×19×19 k-mesh, spin-polarised, 1 step): 20 s to 1.7 min each on 16 vCPUs (Intel Xeon), summing to 3.6 min."]}}